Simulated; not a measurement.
{"formula": "KNaNpSe3", "space_group": "P2_1/m", "property": "refractive index and optical absorption", "method": {"name": "r²SCAN+rVV10 by independent particles, moved to HSE06's gap, without excitons, local fields, phonons or spin–orbit coupling", "program": "dft", "known_error": "We have no test on magnets, and in our tests on 54 other crystals with direct gaps over 1.2 eV, it missed the refractive index measured below the gap by 3% on average."}, "notes": ["In a magnet one shift for all transitions is crude, and those within an ion's own shell, which colour many such crystals, are missing. With Np, spin–orbit coupling could lower the edge by anything from almost nothing to about 1.2 eV, and no value from this spectrum is corrected for that. If p, d or f levels of Np form a band edge, spin–orbit coupling mixes them, which can brighten a weak or forbidden transition, though not one that parity forbids, and can shrink the spread between polarisations. r²SCAN+rVV10 misplaces the f levels of Np, so the transitions from or to them are unreliable.", "Spin–orbit coupling, which is left out, splits a partly filled f shell, and may change the gap and this spectrum markedly.", "The onsets share the error of HSE06's gap. We have no test on such magnets, and in our tests on four magnetic dioxides of actinides HSE06 missed the measured gap by 0.3 eV on average.", "The remaining notes are on the crystal's structure and ground state.", "A partly filled 5f shell has several states in r²SCAN, and a calculation can end in one that is up to 0.1 eV per atom above the lowest, with another gap and another ranking of the magnetic orders.", "The ground state's moments on neptunium are the spins alone, without the orbital moments that spin–orbit coupling brings. The real moments on neptunium, and their order, may be quite different, or they may vanish.", "r²SCAN puts the filled 5f levels of neptunium too high and the empty ones too low, so the real gap may be much wider than r²SCAN's.", "r²SCAN+rVV10 can choose the wrong magnetic order, or give one to a crystal that really has none."], "caution": "Some of these results are doubtful; see the notes after them.", "structure": {"cell": {"a": 7.837, "b": 4.246, "c": 10.139, "beta": 92.92}, "sites": [["K", "2e", 0.0781, 0.25, 0.1656], ["Na", "2e", 0.7616, 0.25, 0.5061], ["Np", "2e", 0.4152, 0.25, 0.8163], ["Se", "2e", 0.1206, 0.25, 0.6675], ["Se", "2e", 0.4387, 0.25, 0.3249], ["Se", "2e", 0.7015, 0.25, 0.0121]], "relaxed_in": "r²SCAN+rVV10", "starting_structure": "a calculated one from the Alexandria database"}, "values": {"refractive_index_at_long_wavelengths": 2.35, "electronic_permittivity": 5.54, "refractive_index_at_589_nm": 2.71, "refractive_index_at_589_nm_by_polarisation": {"at 33° from a": 2.48, "at 12° from b": 2.57, "at 34° from c": 3.03}, "birefringence_at_long_wavelengths": 0.241, "birefringence_at_589_nm": 0.545, "abbe_number": null, "onset_of_direct_absorption_at_1_per_μm_eV": 1.95, "onset_above_band_gap_eV": 0.17, "onset_of_direct_absorption_at_10_per_μm_eV": 2.61, "direct_absorption_at_589_nm_per_μm": 2.4, "efficiency_of_an_ideal_solar_cell_0.5_μm_thick_by_direct_absorption_percent": 22.4}, "ground_state": {"method": "r²SCAN+rVV10", "program": "dft", "energy_above_hull_meV_per_atom": 39, "magnetic_order": "antiferromagnetic"}, "notes_on_the_results": {"notes": ["Every transition is moved up by 0.90 eV, which makes the least direct gap 1.81 eV, as in HSE06. The band gap in HSE06 is 1.79 eV, and without phonons nothing is absorbed between the two.", "The transition across r²SCAN+rVV10's least direct gap is forbidden or nearly so: its Kane energy 2|p|²/m is under 0.01 eV. The first transition at that point whose mean Kane energy is 1 eV or more lies 2.86 eV higher.", "Some polarisation reaches 1 per μm at 1.86 eV, and at 2.05 eV all of them do, a spread of 0.19 eV. The first polarisation lies at 16° from b and the last at 24° from a, 65° apart.", "Up to 9 eV, the mean ε₂, smoothed by 0.1 eV, has peaks of 5.4 at 5.0 eV and 5.8 at 8.2 eV.", "Light of 589 nm lies above the direct gap, so the index there is the real part of a complex one, which we haven't tested and which can change fast with the wavelength. The mean index rises by 0.0257 from 656 to 486 nm, for an Abbe number of 66.6, which doesn't count, since the crystal absorbs at or near those wavelengths.", "Sunlight (AM1.5G) offers 20.0 mA/cm² above the band gap of 1.79 eV, of which a film 500 nm thick on a mirror, with no reflection at its front, absorbs 16.4. With only the radiative loss of a perfect absorber with that gap, a film's efficiency would be 22.4%."]}, "run_times": {"this_property": ["HSE06 single point with band energies, 2 runs (24 atoms, 12 k-points, bands at 6 k-points, spin-polarised): 19 to 25 min each on 32 vCPUs (Intel Xeon).", "PBEsol+U single point, 2 runs (24 atoms, 8 k-points, spin-polarised): 51 s to 18 min each on 4 vCPUs (Intel Xeon).", "PBEsol+U search for the lowest filling of the orbitals (24 atoms, 8 k-points, spin-polarised, light settings): 11 min on 16 vCPUs (Intel Xeon).", "r²SCAN+rVV10 single point with independent-particle optics, with its SCF unconverged, 2 runs (24 atoms, 80 k-points, spin-polarised): 9.6 min (168 empty bands) and 11 min (1 k-point for the optics, 85 empty bands) on 16 vCPUs (Intel Xeon).", "r²SCAN+rVV10 single point with independent-particle optics, 2 runs (24 atoms, 80 k-points, spin-polarised): 11 min (1 k-point for the optics, 85 empty bands) and 26 min (168 empty bands, k·p interpolation between the k-points) on 32 vCPUs (AMD EPYC).", "Together these used 53 vCPU-hours."]}}